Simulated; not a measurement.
{"formula": "Zr2WO4(PO4)2", "space_group": "Pbcn", "property": "point defect", "of": {"defect": "W vacancy"}, "method": {"name": "r²SCAN supercell at one k-point, searched from several starting structures in PBEsol, relaxed in VASP, given its energies by single points in our DFT code, corrected for its size, and set against HSE06's band edges", "program": "VASP 6.6.1 for the supercells' structures, with our DFT code for their energies, our DFT code for the band edges and the permittivity, our DFT code for the search for higher spins, and pydefect 0.10.1 for the correction", "known_error": "This sort of defect wasn't checked systematically, but donors' levels deeper than 0.1 eV were 0.4 eV from measured ones on average, and anion vacancies' 0.6 eV; formation energies were 0.5 eV off for Schottky and Frenkel pairs, nearly all in halides, and a like calculation of neutral oxygen vacancies was 0.8 eV off. All those tests but the oxygen vacancies' had VASP's energies for the supercells, and not our DFT code's. For those energies the cells weren't relaxed again in our DFT code, which would usually change the energies only slightly."}, "notes": ["Charges from +2 to −6 were calculated, in a supercell of 68 atoms whose images lie 9.2 Å apart. There, at one mean-value k-point, away from Γ, VASP relaxed 69 defect structures with PBEsol, and then, with r²SCAN, the best at each charge that the defect held. A relaxation stops, often at its first step in the second functional, once it is predicted to gain under 4 meV more in the first or 8 meV in the second, and that gain is counted. One that runs out of steps may have up to 50 meV left. The size correction (after Kumagai and Oba) uses a static permittivity of 8.0 to 9.4 by axis.", "O₂ is taken as no richer than at 1000 K and 1 bar, and all else is at 0 K.", "The remaining notes are on the crystal's structure and ground state.", "In a wide-gap oxide of Ti, V, Nb, Ta, Mo or W, the gap in r²SCAN is typically 0 to 15% below the measured edge of absorption, by our tests."], "caution": "Some of these results are doubtful; see the notes after them.", "structure": {"cell": {"a": 12.385, "b": 9.23, "c": 9.407}, "sites": [["Zr", "8d", 0.1307, 0.226, 0.0479], ["W", "4c", 0, 0.5384, 0.25], ["P", "8d", 0.1433, 0.1169, 0.3947], ["O", "8d", 0.0279, 0.1698, 0.4168], ["O", "8d", 0.0701, 0.3503, 0.8727], ["O", "8d", 0.0939, 0.4263, 0.1602], ["O", "8d", 0.1517, 0.0449, 0.9289], ["O", "8d", 0.1764, 0.1412, 0.239], ["O", "8d", 0.2192, 0.2008, 0.4935]], "relaxed_in": "r²SCAN", "starting_structure": "a calculated one from the Materials Project"}, "values": {"host_band_gap_eV": 5.28, "stable_charges": null, "transition_levels": [{"charges": "+2/+1", "above_valence_band_eV": null, "below_conduction_band_eV": null}, {"charges": "+1/0", "above_valence_band_eV": null, "below_conduction_band_eV": null}, {"charges": "0/-1", "above_valence_band_eV": null, "below_conduction_band_eV": null}, {"charges": "-1/-2", "above_valence_band_eV": 3.63, "below_conduction_band_eV": 1.65}, {"charges": "-2/-3", "above_valence_band_eV": 4.13, "below_conduction_band_eV": 1.14}, {"charges": "-3/-4", "above_valence_band_eV": 4.25, "below_conduction_band_eV": 1.02}, {"charges": "-4/-6", "above_valence_band_eV": null, "below_conduction_band_eV": null}], "formation_energy_with_fermi_level_at_valence_band_top_eV": {"+2": null, "+1": 4.62, "0": null, "-1": 10.1, "-2": 13.73, "-3": null, "-4": null, "-6": null}, "formation_energy_with_fermi_level_in_mid_gap_eV": null, "growth_for_these_energies": {"favours_the_defect": "most", "chemical_potentials_from_elements_at_0_K_eV": {"W": -5.95}, "in_equilibrium_with": ["O₂ gas at 1000 K and 1 bar", "solid WO₃ from the Materials Project"]}, "opposite_growth": {"chemical_potentials_from_elements_at_0_K_eV": {"W": -2.39}, "in_equilibrium_with": ["solid WO₃ from the Materials Project", "solid W₉O₂₆ (structure by analogy)"], "adds_to_formation_energy_eV": 3.56}, "unpaired_electrons": {"+2": 2, "+1": 1, "0": 0, "-1": 1, "-2": 0, "-3": 1, "-4": 0, "-6": 0}}, "ground_state": {"method": "r²SCAN", "program": "our DFT code", "energy_above_hull_meV_per_atom": 5, "magnetic_order": "none"}, "notes_on_the_results": {"notes": ["Aligned by the mean electrostatic potential, HSE06's valence-band top lies 0.78 eV below r²SCAN's, and its conduction-band bottom 0.36 eV above r²SCAN's, whose gap is 4.14 eV with the supercell's settings. These values leave out spin–orbit coupling, which narrows the ground state's gap by 0.02 eV. Unless it is said below, a deep level stays put while those edges move, so its depth changes by that edge's shift.", "The formation energies and levels are from single points in our DFT code with r²SCAN, at the same k-point, on the structures that VASP relaxed: the perfect cell's and the defect's at charges of +2, +1, 0, −1, −2, −3, −4, −5 and −6. The elements' energies are our DFT code's too, as the chemical potentials are. The structures, the spins, the orbitals that decide which states count and the relaxation that follows a capture are VASP's. So are r²SCAN's own gap and band edges above, and the energy by which the perfect crystal traps a carrier, which therefore compares only roughly with the energies here.", "At a charge of −6, one O atom nearby moves 1.8 Å away from the site, and then has 1 Zr at 1.97 Å and 1 W at 2.01 Å, while one other O atom moves 1.2 Å away from the site. At a charge of −4, one O atom nearby moves 1.8 Å, and then has 1 W at 1.96 Å, 1 Zr at 1.99 Å and 1 O at 2.38 Å, while 2 other O atoms move 1.0 to 1.2 Å, and two O have formed a bond of 1.40 Å. At a charge of −3, with one unpaired electron and 93% of the atoms' spin on two O, one O atom nearby moves 1.8 Å, and then has 1 W at 1.95 Å and 1 Zr at 1.99 Å, while 2 other O atoms move 1.0 to 1.1 Å, and two O have formed a bond of 1.33 Å. At a charge of −2, one O atom nearby moves 1.8 Å, into the empty site, and then has 2 O at 1.43 Å, while 2 other O atoms move 1.1 to 1.7 Å. At a charge of −1, with one unpaired electron and 97% of the atoms' spin on three O, one O atom nearby moves 2.2 Å, into the empty site, and then has 2 O at 1.35 Å, while one other O atom moves 1.7 Å.", "At a charge of 0 it or the atoms near it can rearrange, but the best such structure that was found seems to miss being stable by 0.29 eV (which isn't settled) where it comes nearest: one O atom nearby moves 1.7 Å, into the empty site, and then has 2 O at 1.43 Å, while one other O atom moves 1.4 Å towards the site, and 4 atoms have between them formed 3 O–O bonds of 1.43 Å.", "These energies put the crystal 5 meV per atom above its competing phases of other formulas, which is within the functional's error, so it is taken as level with them, which narrows the chemical potentials' range or fixes them.", "Where a closed shell's last filled and first empty orbitals lay close in energy and were at least partly localised, our DFT code relaxed it in r²SCAN both without spin and as a triplet. For the charge of +2, where they lay 0.30 eV apart, the triplet was then relaxed in VASP too, and there it lies 0.55 eV lower than the closed shell, and so takes its place. No state with opposed spins and no net moment was sought.", "The following capture's numbers are only for information, and aren't settled, since the energy of one of its two charges isn't. At a charge of 0 the defect can capture an electron from the conduction-band bottom, which frees 2.82 eV. Its luminescence isn't settled, since with the atoms held the charge of −1 didn't stay on the defect, so these numbers are only for information. The atoms then rearrange, by 18.9 amu^½ Å in mass-weighted distance, and give 2.93 eV to phonons, which is more than that, so it gives off no light. Of that relaxation, 0.07 eV is the correction for the cell's size, mostly for the ions' polarisation beyond it. The motion and its forces are only those within the cell. An atom moves by 1.5 Å or more, so that distance is too long if a like site lies nearer. By the forces that set off that motion, the phonons' mean energy is 22 meV, and so the Huang–Rhys factor is 131. The two states' parabolas cross 0.00 eV up, which is the classical barrier to capture without light. Any error in HSE06's gap passes into these energies. This capture is at the level (0/−1), 2.45 eV above the valence-band top and 2.82 eV below the conduction-band bottom. That isn't among the levels above, since the state at a charge of 0 seems to miss being stable by 0.29 eV (which isn't settled) where it comes nearest. In that state, one O atom nearby moves 1.7 Å, into the empty site, and then has 2 O at 1.43 Å, while one other O atom moves 1.4 Å towards the site, and 4 atoms have between them formed 3 O–O bonds of 1.43 Å.", "At a charge of −4 or above, the vacancy's holes can bond the anions around it in many ways. So further starting structures brought those anions together, or moved one towards the empty site. The most promising new structures, if any, were also relaxed in r²SCAN, and count where it finds them clearly lower. A still lower one isn't ruled out. That near the conduction-band bottom, and at so high a charge, (−4/−6) may not lie in the gap at all, given the error of the correction for the cell's size. At a charge of −6 the correction for the cell's size is 7.9 eV. It takes the charge as a point, and hasn't been tested here at so high a charge, so what rests on that state is less sure than usual.", "This method gives each carrier all of its band edge's move from r²SCAN to HSE06, or none of it, though a carrier may really take a part. Carriers that several atoms near the defect share are given none, which may leave the calculated state too low at a charge of +2. So the energy at a charge of +2 turns on that, and isn't settled. That leaves the list of stable charges and the level (+2/+1) unsettled.", "The closed shell at a charge of 0 came out unstable beside a stable open one, from whose structure it wasn't started. So a lower form or spin of it may have been missed, and its energy and levels aren't settled. That charge may be the lowest in mid-gap, so the energy there isn't settled.", "These numbers aren't settled, and are only for information. The charges that came out stable are +2, +1, −1, −2, −3, −4 and −6. Counted from the valence-band top, the runs put the level (+2/+1) at 1.73 eV and the level (+1/−1) at 2.74 eV.", "The size correction reaches 7.9 eV, so the energy at a charge of −3, −4 and −6 is less sure. The level (−4/−6) lies inside r²SCAN's own conduction band, and would leave the gap if it moved with that edge to HSE06's. By this method, the last electron at a charge of −6 is bound hardly more deeply, if at all, than one that traps itself in the perfect crystal, which gains 0.84 eV with its self-interaction avoided. So it may belong or pass to the host, and that charge may not be stable. The charge −3 is stable by only 0.06 eV, which is within this method's error, so it may not be stable at all. Its structure at a charge of +2 and +1 isn't described here, and may differ by bonds that are broken or made. Only the nearest neighbours are listed, so longer bonds may be left out. In such a compound of W, HSE06's gap may be too wide as well as too narrow, and the levels' depths err with it. The edges' error also passes into the formation energies of charged states, and of those with a shallow or localised carrier.", "At one or more charges, the potentials at the distant atoms, on which the correction for the supercell's size is aligned, disagree among themselves. So that correction is unusually uncertain there, and the values that it's likeliest to spoil aren't given."]}, "run_times": {"this_property": ["Our DFT code, HSE06 single point with band energies (68 atoms, 4 k-points, bands at 3 k-points): 6.5 min on 32 vCPUs (AMD EPYC).", "Our DFT code, r²SCAN single point with band energies (68 atoms, 24 k-points, bands at 4 k-points): 24 s on 16 vCPUs (AMD EPYC).", "Our DFT code, r²SCAN DFPT Γ-point phonons, permittivity and Born charges with their ground state (68 atoms, 8 k-points, further k-points of its own for the field's response): 4.9 min on 16 vCPUs (AMD EPYC).", "pydefect, finite-size charge corrections, 76 runs: 2 to 3 s each on 4 vCPUs, summing to 3.0 min.", "Our DFT code, r²SCAN relaxation of a supercell's atoms, to compare its spins, 2 runs (67 atoms, 1 k-point): 4.2 min (7 steps) and 14 min (spin-polarised, 6 steps) on 4 vCPUs (Intel Xeon).", "Our DFT code, r²SCAN single point, 10 runs (1 k-point): from 22 s (67 atoms) to 83 s (67 atoms, charged cell) on 4 vCPUs (Intel Xeon), summing to 8.6 min.", "Its runs, timed or not, include those on the perfect crystal, and any on an element, but not those behind its hull of competing phases."]}}